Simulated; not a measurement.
{"formula": "MgCdO2", "space_group": "Cm", "property": "point defect", "of": {"defect": "Cl on O's site", "site": ["O", "2a", 0.3088, 0, 0.4593]}, "method": {"name": "r²SCAN supercell at one k-point, searched from several starting structures in PBEsol, relaxed in VASP, given its energies by single points in our DFT code, corrected for its size, and set against HSE06's band edges", "program": "VASP 6.6.1 for the supercells' structures, with our DFT code for their energies, our DFT code for the band edges and the permittivity, and pydefect 0.10.1 for the correction", "known_error": "Twenty donors' levels were 0.15 eV from measured ones on average, but the seven deeper than 0.1 eV were 0.4 off and the worst 1.4; formation energies were 0.5 eV off for Schottky and Frenkel pairs, nearly all in halides, and a like calculation of neutral oxygen vacancies was 0.8 eV off. All those tests but the oxygen vacancies' had VASP's energies for the supercells, and not our DFT code's. The cells weren't relaxed again in our DFT code, which would usually change the energies only slightly."}, "notes": ["The remaining notes are on the crystal's structure and ground state.", "The gap of an oxide of Zn, Cd, In or tetravalent Sn in r²SCAN is often half the real one."], "caution": "Some of these results are doubtful; see the notes after them.", "values": {"host_band_gap_eV": 2.42, "stable_charges": [1, 0], "further_charges_may_be_stable": true, "transition_levels": [{"charges": "+1/0", "above_valence_band_eV": 2.36, "below_conduction_band_eV": 0.06, "kind": "shallow donor"}], "formation_energy_with_fermi_level_at_valence_band_top_eV": {"+1": -1.53, "0": 0.83}, "formation_energy_with_fermi_level_in_mid_gap_eV": -0.32, "growth_for_these_energies": {"favours_the_defect": "most", "chemical_potentials_from_elements_at_0_K_eV": {"Cl": -2.08, "O": -2.51}, "in_equilibrium_with": ["the phases into which the crystal would decompose, in its place", "elemental Cd", "solid CdO from the Materials Project", "solid Cd₃O₂Cl₂ from the Materials Project"]}}, "structure": {"cell": {"a": 11.229, "b": 3.363, "c": 5.952, "beta": 99.67}, "sites": [["Mg", "2a", 0, 0, 0], ["Mg", "2a", 0.2581, 0, 0.7583], ["Cd", "2a", 0.5074, 0, 0.5137], ["Cd", "2a", 0.7488, 0, 0.2342], ["O", "2a", 0.0811, 0, 0.7308], ["O", "2a", 0.3088, 0, 0.4593], ["O", "2a", 0.549, 0, 0.1668], ["O", "2a", 0.8222, 0, 0.9148]], "relaxed_in": "r²SCAN", "starting_structure": "a calculated one from the Alexandria database"}, "ground_state": {"method": "r²SCAN", "program": "our DFT code", "energy_above_hull_meV_per_atom": 121, "magnetic_order": "none"}, "notes_on_the_results": {"notes": ["Charges from +1 to −1 were calculated, in a supercell of 72 atoms whose images lie 10.1 Å apart. There, at one mean-value k-point, away from Γ, VASP relaxed ten defect structures with PBEsol, and then, with r²SCAN, the best at each charge that the defect held. A relaxation stops, often at its first step in the second functional, once it is predicted to gain under 4 meV more in the first or 8 meV in the second, and that gain is counted. One that runs out of steps may have up to 50 meV left. The size correction (after Kumagai and Oba) uses a static permittivity of 7.3 to 8.1 by axis. Of three sites it is on the one that is lowest at a charge of +1, by 0.27 and 0.46 eV in PBEsol. Its other charges were started only there, and on another site its levels may differ. Of the four sites that O has, only three were calculated.", "Aligned by the mean electrostatic potential, HSE06's valence-band top lies 0.72 eV below r²SCAN's, and its conduction-band bottom 0.25 eV above r²SCAN's, whose gap is 1.45 eV with the supercell's settings. Unless it is said below, a deep level stays put while those edges move, so its depth changes by that edge's shift.", "The formation energies and levels are from single points in our DFT code with r²SCAN, at the same k-point, on the structures that VASP relaxed: the perfect cell's and the defect's at a charge of +1. The elements' energies are our DFT code's too, as the chemical potentials are. The structures, the spins, the orbitals that decide which states count and the band masses are VASP's. So are r²SCAN's own gap and band edges above.", "The level (+1/0) is shallow: no deeper state of its electron was found by a search that began in PBEsol, and a hydrogen-like model with a calculated band mass of 0.27 free-electron masses binds it by roughly 0.062 eV.", "At a charge of +1, it has 1 Mg at 2.39 Å and 3 Cd at 2.56 to 2.61 Å, where O had 1 Mg at 1.96 Å and 3 Cd at 2.19 Å.", "These energies put the crystal 121 meV per atom above its competing phases of other formulas, so it is taken as level with them, which narrows the chemical potentials' range or fixes them.", "At a charge of −1 the extra electrons spread widely from each of the search's usual starting structures that settled in PBEsol, whose conduction band lies too low. So three distorted starting structures were relaxed again at a k-point where that band lies 0.63 eV higher. None gave a settled structure with those electrons localised in the gap. A DX centre isn't ruled out.", "Cl₂ and O₂ are taken as no richer than at 1000 K and 1 bar, and all else is at 0 K. With the Fermi level less than 1.53 eV above the valence-band top its energy is below zero, so it would form until it had pushed the Fermi level back. No growth is in equilibrium with so unstable a crystal. Its own atoms' chemical potentials are on average 0.12 eV higher than those that are used, and one element's may be many times that, which would shift the formation energies, but not the levels. The supercell's shape and volume were held, and the strain around this Cl reaches its images, so the formation energies may be too high or too low.", "Only the nearest neighbours are listed, so longer bonds may be left out. HSE06 often makes so wide a gap too narrow, by a few tenths of an eV or, in the widest, by over 2 eV, so levels may lie further from one edge or both than is given, and one just inside the true gap may be missed. The edges' error also passes into the formation energies of charged states, and of those with a shallow or localised carrier.", "The remaining notes are on the crystal's structure and ground state.", "Another structure of this formula, one from OQMD in space group R-3m, lies 62 meV per atom below the crystal."]}, "run_times": {"this_property": ["Our DFT code, r²SCAN single point (8 atoms, 80 k-points): 5 s on 4 vCPUs (AMD EPYC).", "Our DFT code, HSE06 single point (8 atoms, 128 k-points): 41 s on 16 vCPUs (AMD EPYC).", "Our DFT code, r²SCAN single point with band energies (8 atoms, 225 k-points, bands at 4 k-points): 7 s on 4 vCPUs (AMD EPYC).", "Our DFT code, r²SCAN DFPT Γ-point phonons, permittivity and Born charges with their ground state (8 atoms, 216 k-points, further k-points of its own for the field's response): 83 s on 16 vCPUs (AMD EPYC).", "pydefect, finite-size charge corrections, 9 runs: 2 to 3 s each on 4 vCPUs (AMD EPYC), summing to 24 s.", "Our DFT code, r²SCAN single point, 2 runs (72 atoms, 1 k-point): 22 s (charged cell) and 53 s on 4 vCPUs (Intel Xeon).", "Its runs, timed or not, include those on the perfect crystal, and any on an element, but not those behind its hull of competing phases."]}}